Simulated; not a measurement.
{"formula": "AgGaS2", "space_group": "Pna2_1", "property": "point defect", "of": {"defect": "F on S's site", "site": ["S", "4a", 0.1001, 0.1404, 0.6097]}, "method": {"name": "HSE06 supercell at one k-point, with the atoms held where r²SCAN left them after a search in PBEsol, and corrected for its size", "program": "VASP 6.6.1, with our DFT code for the band gap and the permittivities, and pydefect 0.10.1 for the correction"}, "notes": ["Charges from +1 to −1 were calculated, in a supercell of 64 atoms whose images lie 12.3 Å apart. There, at one mean-value k-point, away from Γ, VASP relaxed twelve defect structures with PBEsol, and then, with r²SCAN, the best at each charge that the defect held. A relaxation stops, often at its first step in the second functional, once it is predicted to gain under 4 meV more in the first or 8 meV in the second, and that gain is counted. One that runs out of steps may have up to 50 meV left. The size correction (after Kumagai and Oba) uses a static permittivity of 8.7 to 9.1 by axis. Of two sites it is on the one that is lowest at a charge of +1, by 0.15 eV in PBEsol. Its other charges were started only there, and on another site its levels may differ.", "Only the nearest neighbours are listed, so longer bonds may be left out.", "The remaining notes are on the crystal's structure and ground state.", "r²SCAN puts Cu's and Ag's filled d levels too high, so such a compound's gap is typically 0.6 to 1.1 eV too narrow, and can close."], "caution": "Some of these results are doubtful; see the notes after them.", "structure": {"cell": {"a": 6.631, "b": 8.043, "c": 6.478}, "sites": [["Ag", "4a", 0.0856, 0.1263, 0], ["Ga", "4a", 0.0689, 0.6261, 0.008], ["S", "4a", 0.0589, 0.6083, 0.6545], ["S", "4a", 0.1001, 0.1404, 0.6097]], "relaxed_in": "r²SCAN", "starting_structure": "a guess, made by putting other elements into another crystal's structure, and relaxing or resizing it with learned potentials"}, "values": {"host_band_gap_eV": 2.38, "stable_charges": [1, -1], "transition_levels": [{"charges": "+1/-1", "above_valence_band_eV": 1.99, "below_conduction_band_eV": 0.39}]}, "ground_state": {"method": "r²SCAN", "program": "our DFT code", "energy_above_hull_meV_per_atom": 0, "magnetic_order": "none"}, "notes_on_the_results": {"notes": ["VASP then ran HSE06 on four of the defect's structures and on the perfect cell, with the atoms held. Those are the states that were stable in r²SCAN or might become so, and the hybrid hasn't tested any other charge. The valence-band top is the perfect cell's highest level, moved by r²SCAN's step from its k-point to the true top, and the gap of 2.4 eV is HSE06's by our DFT code.", "As the Fermi level rises through the gap, the defect's charge goes from +1 to −1. (+1/−1) lies 1.99 eV above the valence-band top and 0.39 eV below the conduction-band bottom. It takes more than one electron at once (negative U), and there the charge 0 lies 0.30 eV higher.", "Counting from the valence-band top, the study from r²SCAN's energies, in the same gap, has (+1/−1) at 1.87 eV.", "At a charge of +1, it has 2 Ga at 1.99 Å, where S had 2 Ga at 2.29 Å and 2 Ag at 2.53 to 2.57 Å (of which 2 Ag are now 3.65 to 3.94 Å away), and lies 0.8 Å off the site, and 2 Ag atoms have moved 0.7 to 0.8 Å away from the defect's site. At a charge of −1, it has 1 Ga at 1.82 Å, where S had 2 Ga at 2.29 Å and 2 Ag at 2.53 to 2.57 Å (of which 2 Ag are now 2.79 Å away and 1 Ga is now 2.83 Å away), and lies 1.2 Å off the site, and one Ga atom has moved 0.8 Å towards the defect's site.", "Another form of this crystal is 3 meV per atom lower, so this one may be unstable to a distortion that this supercell can't hold."], "on_the_method": {"known_error": "Twenty donors' levels were 0.13 eV from measured ones on average, but the eight deeper than 0.1 eV were 0.3 off and the worst 1.2."}}, "run_times": {"this_property": ["Our DFT code, r²SCAN single point (16 atoms, 36 k-points): 17 s on 4 vCPUs (AMD EPYC).", "Our DFT code, HSE06 single point with band energies (16 atoms, 36 k-points, bands at 1 k-point): 1.8 min on 16 vCPUs (AMD EPYC).", "Our DFT code, r²SCAN single point with band energies (16 atoms, 64 k-points, bands at 4 k-points): 21 s on 4 vCPUs (AMD EPYC).", "Our DFT code, r²SCAN DFPT Γ-point phonons, permittivity and Born charges with their ground state (16 atoms, 48 k-points, further k-points of its own for the field's response): 1.9 min on 16 vCPUs (AMD EPYC).", "pydefect, finite-size charge corrections, 16 runs: 2 s each on 4 vCPUs, summing to 32 s.", "Its runs, timed or not, include those on the perfect crystal, and the semilocal search for the defect's structures."]}}